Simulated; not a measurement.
{"formula": "Sn2TeSe6", "space_group": "C2/m", "property": "Seebeck coefficient against doping and temperature", "of": {"carriers": "holes"}, "method": {"name": "Boltzmann equation at a constant relaxation time, on HSE06's bands with spin–orbit coupling, as our own script fitted them to its levels and r²SCAN's", "program": "The DFT code and BoltzTraP2 26.3.1", "known_error": "In our tests on 16 doped crystals with gaps under 1 eV in r²SCAN, it missed 66 measured coefficients by 20 μV/K in the median, and nine in ten by under 70. Our checks add no k-points between the lines that a note describes, so a value can occasionally be off by several times what they show, above all where many bands cross near an edge, as in a supercell."}, "notes": ["The undoped values hang on the gap, and the coefficient above all on the assumption that electrons and holes have the same relaxation time. At 300 K they hold only for a perfect crystal, since a real one's defects can outnumber so few carriers.", "Each mass is that of one parabolic band with as many holes and the same conductivity or Seebeck coefficient. Those are of the holes alone, and count the undoped crystal's own among them.", "The values without an axis are for grains of all orientations side by side. In so low a symmetry the axes are the conductivity's principal ones, which are found anew at each doping and temperature.", "While one sign of carrier conducts, the coefficient depends on how the relaxation time changes with energy, and not on its length. The second set of values has scattering in proportion to the density of states, which in doped crystals missed measurements by more, nearly always falling short, and sometimes had the wrong sign.", "The highest power factor is sought among the dopings of 10¹⁷ to 10²¹ per cm³ that give the coefficient the carriers' own sign, and leave the Fermi level within 0.5 eV of the gap.", "Doping only moves the Fermi level in the static crystal's bands, which is crude at 10²¹ per cm³. Phonon drag and polarons are left out, and whether the crystal can be so doped or so heated isn't calculated."], "caution": "Some of these results are doubtful; see the notes after them.", "structure": {"cell": {"a": 16.674, "b": 3.864, "c": 7.734, "beta": 103.06}, "sites": [["Sn", "4i", 0.3327, 0, 0.6649], ["Te", "2a", 0, 0, 0], ["Se", "4i", 0.1725, 0, 0.0898], ["Se", "4i", 0.166, 0, 0.5824], ["Se", "4i", 0.5002, 0, 0.7376]], "relaxed_in": "r²SCAN+rVV10", "starting_structure": "a calculated one from the Alexandria database"}, "values": {"net_doping_per_cm3": [1e+18, 1e+19, 1e+20, 1e+21], "seebeck_coefficient_microvolt_per_K": {"300 K": [500, 305, 133, 32], "600 K": [502, 400, 213, 60], "900 K": [-9, 333, 257, 83]}, "seebeck_coefficient_with_scattering_by_density_of_states_microvolt_per_K": {"300 K": [446, 252, 84, 22], "600 K": [417, 340, 158, 39], "900 K": [-66, 262, 205, 53]}, "seebeck_coefficient_by_axis_microvolt_per_K": {"best conducting": {"300 K": [504, 309, 138, 32], "600 K": [547, 408, 219, 60], "900 K": [106, 374, 262, 83]}, "second": {"300 K": [496, 301, 128, 32], "600 K": [507, 394, 207, 60], "900 K": [-98, 342, 253, 82]}, "third": {"300 K": [499, 304, 129, 33], "600 K": [319, 391, 205, 62], "900 K": [-69, 151, 248, 89]}}, "conductivity_over_relaxation_time_1e18_per_ohm_m_s": {"300 K": [0.053, 0.53, 5.2, 42], "600 K": [0.056, 0.5, 4.8, 40], "900 K": [0.34, 0.56, 4.5, 38]}, "conductivity_over_relaxation_time_by_axis_1e18_per_ohm_m_s": {"best conducting": {"300 K": [0.074, 0.74, 7.4, 67], "600 K": [0.08, 0.73, 7.2, 64], "900 K": [0.42, 0.81, 6.9, 59]}, "second": {"300 K": [0.067, 0.67, 6.3, 47], "600 K": [0.067, 0.6, 5.8, 45], "900 K": [0.4, 0.64, 5.3, 42]}, "third": {"300 K": [0.018, 0.18, 1.7, 12], "600 K": [0.021, 0.16, 1.5, 12], "900 K": [0.2, 0.22, 1.4, 11]}}, "undoped_seebeck_coefficient_microvolt_per_K": {"300 K": -196, "600 K": -110, "900 K": -80}, "undoped_seebeck_coefficient_with_scattering_by_density_of_states_microvolt_per_K": {"300 K": -419, "600 K": -198, "900 K": -124}, "undoped_seebeck_coefficient_by_axis_microvolt_per_K": {"best conducting": {"300 K": -508, "600 K": -274, "900 K": -188}, "second": {"300 K": 261, "600 K": 88, "900 K": 33}, "third": {"300 K": -176, "600 K": -109, "900 K": -84}}, "undoped_conductivity_over_relaxation_time_1e18_per_ohm_m_s": {"300 K": 3.2e-05, "600 K": 0.028, "900 K": 0.35}, "undoped_conductivity_over_relaxation_time_by_axis_1e18_per_ohm_m_s": {"best conducting": {"300 K": 4.7e-05, "600 K": 0.037, "900 K": 0.42}, "second": {"300 K": 3.1e-05, "600 K": 0.03, "900 K": 0.41}, "third": {"300 K": 2e-05, "600 K": 0.017, "900 K": 0.21}}, "undoped_carriers_of_each_sign_per_cm3": {"300 K": 250000000000000.0, "600 K": 2.3e+17, "900 K": 3.1e+18}, "fermi_level_below_the_valence_band_top_eV": {"300 K": [-0.08, -0.02, 0.06, 0.29], "600 K": [-0.23, -0.11, 0.03, 0.28], "900 K": [-0.29, -0.21, -0.02, 0.27]}, "conductivity_mass_in_electron_masses": {"300 K": [0.53, 0.53, 0.55, 0.67], "600 K": [0.57, 0.57, 0.58, 0.7], "900 K": [0.61, 0.61, 0.62, 0.75]}, "seebeck_mass_in_electron_masses": {"300 K": [1.1, 1.1, 1.1, 1.1], "600 K": [1.1, 1.1, 1.2, 1.0], "900 K": [null, 1.1, 1.1, 0.97]}, "highest_power_factor_over_relaxation_time_1e10_W_per_m_K2_s": {"300 K": 9.3, "600 K": 25, "900 K": 38}, "doping_at_that_power_factor_per_cm3": {"300 K": 2e+20, "600 K": 3e+20, "900 K": 3e+20}, "seebeck_coefficient_at_that_power_factor_microvolt_per_K": {"300 K": 104, "600 K": 144, "900 K": 161}, "gap_of_these_bands_eV": 0.58}, "ground_state": {"method": "r²SCAN+rVV10", "program": "dft", "energy_above_hull_meV_per_atom": 8, "magnetic_order": "none"}, "notes_on_the_results": {"notes": ["The bands are r²SCAN's, corrected by a fit to HSE06's own levels at 51 k-points. Near the edges the fit misses a point that is left out of it by about 5 meV, on average.", "The bands have a gap of 0.58 eV, against a gap of 0.33 eV in r²SCAN with spin–orbit coupling. HSE06 was made self-consistent on a thin k-mesh, which can widen a narrow gap by about 0.05 eV.", "Within 0.3 eV of their top, the valence bands have maxima at a point near k = (1, 0.19, −0.5) (2 valleys). Here k is in the reciprocal axes of the conventional cell. Valleys with a barrier of under 15 meV between them count as one. Where two bands cross, the interpolation can make the crossing look like a valley.", "The sums count the calculated bands' states within 1.2 eV of the band edges, with BoltzTraP2's limit on the Fermi function's argument (fd._FD_XMAX) set to 60. For the second set, our script finds the mean squared velocity at each energy in bins of 0.005 meV, on up to eight randomly shifted k-meshes.", "BoltzTraP2 interpolated the bands from 1,285 k-points that symmetry leaves distinct, and misses further points near the edges by about 1 meV. The crystal's lattice planes lie up to 8.1 Å apart, so each k-point near a band edge was put on a line of 16 across the zone, at right angles to those planes. As a check, the sums were repeated with lines of half as many, and with a Fourier series that is smoother from one line to the next, each time with other random shifts. That changes the given tables of Seebeck coefficients and conductivities by 3% or less, with a coefficient's size taken as at least 86 μV/K and at most 500. A Seebeck mass is also null where the coefficient is under 10 μV/K in size.", "The undoped crystal's own electrons and holes change the coefficient by 10 μV/K or more up to 10¹⁸ per cm³ at 600 K and up to 10¹⁹ at 900 K, and the second set's often at heavier doping and lower temperature too. Those values, of which some even have their sign reversed, hang on the gap, and on giving electrons and holes the same relaxation time.", "The remaining notes are on the crystal's structure and ground state.", "In r²SCAN+rVV10, a gap as narrow as this crystal's is often half the real one, or less."]}, "run_times": {"this_property": ["r²SCAN single point, 2 runs (9 atoms): 8 s (36 k-points) and 15 s (160 k-points) on 4 vCPUs (AMD EPYC).", "r²SCAN single point with band energies (9 atoms, 96 k-points, bands at 170 k-points): 19 s on 16 vCPUs (AMD EPYC).", "r²SCAN single point with band energies (9 atoms, 96 k-points, bands at 53 k-points): 19 s on 4 vCPUs (AMD EPYC).", "r²SCAN+SOC single point with band energies, 10 runs (9 atoms, 96 k-points): from 16 s (bands at 10 k-points) to 41 s (bands at 83 k-points) on 16 vCPUs (AMD EPYC), summing to 5.0 min.", "Gaussian-process model of a hybrid's correction to the bands, 4 runs: 1 to 2 s each on 4 vCPUs (AMD EPYC), summing to 6 s.", "HSE06+SOC single point with band energies, 4 runs (9 atoms, 25 k-points, light settings): from 93 s (bands at 9 k-points) to 2.2 min (bands at 12 k-points) on 16 vCPUs (AMD EPYC), summing to 7.3 min.", "r²SCAN+SOC single point with band energies, 7 runs (9 atoms, 96 k-points): from 49 s to 5.9 min (both of those: bands at 109 k-points) on 16 vCPUs (Intel Xeon), summing to 21 min.", "BoltzTraP2, band interpolation and Boltzmann transport, 3 runs (9 atoms, 8 bands): from 12 s (1,031 irreducible k-points) to 17 s (1,285 irreducible k-points) on 4 vCPUs (AMD EPYC), summing to 43 s.", "BoltzTraP2, band interpolation and search for valleys (9 atoms, 8 bands, 533 irreducible k-points): 5 s on 4 vCPUs (AMD EPYC).", "Together these used 9.0 vCPU-hours."]}}